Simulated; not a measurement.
{"formula": "CrV2O5", "space_group": "Cc", "property": "band gap", "method": {"name": "HSE06, without phonons or spin–orbit coupling", "program": "dft", "known_error": "In our tests on 44 magnetic insulators of 3d metals, HSE06 missed the measured gap, mostly an edge of absorption, by 0.7 eV on average, and was usually too wide."}, "notes": ["HSE06's band edges were sought on its k-mesh, at points where the ground state's bands lie at or near their edges, and where its own levels pointed to a narrower gap. So a place that symmetry doesn't fix is usually taken from those bands, and is only rough.", "HSE06 can hold up moments and open a false gap in a compound that is really a metal, as many with one d electron or a mixed valence are.", "Coordinates of k are in the reciprocal axes of the conventional cell.", "The remaining notes are on the crystal's structure and ground state.", "r²SCAN+U can choose the wrong magnetic order, or give one to a crystal that really has none.", "With a U, an order of the d orbitals can distort a crystal far more than it really does."], "structure": {"cell": {"a": 10.005, "b": 5.05, "c": 6.926, "beta": 111.8}, "sites": [["Cr", "4a", 0, 0.0058, 0], ["V", "4a", 0.1311, 0.4931, 0.7244], ["V", "4a", 0.3659, 0.0012, 0.7731], ["O", "4a", 0.0001, 0.1999, 0.7453], ["O", "4a", 0.0776, 0.3398, 0.4437], ["O", "4a", 0.1855, 0.1605, 0.1575], ["O", "4a", 0.302, 0.3584, 0.8359], ["O", "4a", 0.4195, 0.1576, 0.5533]], "relaxed_in": "r²SCAN+U (U = 1 eV on Cr and 1 eV on V)", "starting_structure": "a calculated one from the Open Quantum Materials Database"}, "values": {"band_gap_eV": 1.82, "gap_type": "direct", "valence_top_at": "near k = (0, 0.41, 0)", "conduction_bottom_at": "near k = (0, 0.41, 0)", "least_direct_gap_eV": 1.82, "sizes_of_the_largest_moments_within_atomic_spheres_μB": {"Cr": 2.45, "V": 1.45}}, "ground_state": {"method": "r²SCAN+U", "program": "dft", "energy_above_hull_meV_per_atom": 0, "band_gap_eV": 0.58, "magnetic_order": "ferromagnetic"}, "notes_on_the_results": {"notes": ["Both edges belong to the majority spin.", "The conduction bands are as low at the zone-boundary point k = (1, 0, 0), to within 0.01 eV.", "The remaining notes are on the crystal's structure and ground state.", "The crystal's relaxation began in space group C2/c with 16 atoms in the primitive cell, and didn't keep that symmetry."]}, "run_times": {"this_property": ["HSE06 single point with band energies (16 atoms, 48 k-points, bands at 7 k-points, spin-polarised): 3.5 min on 16 vCPUs (Intel Xeon)."]}}